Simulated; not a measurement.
{"formula": "CrSi", "space_group": "P2_13", "property": "relaxed structure and ground state", "method": {"name": "r²SCAN+rVV10", "program": "dft", "in_general": "The crystal is relaxed with density functional theory in a plane-wave PAW code, using r²SCAN+rVV10, with spin. That is r²SCAN, a meta-GGA functional, with the nonlocal rVV10 term for dispersion forces. DFT starts from a learned potential's guess (PET-MAD or PET-OMat) where that lies near the starting structure, and from the starting structure too where the guess goes far. A few collinear magnetic orders are tried wherever a moment survives, and the relaxation keeps the starting symmetry unless such an order lowers it. All this is at 0 K, for perfectly ordered crystals, without zero-point energy, spin–orbit coupling or a Hubbard U.", "caveats": ["In our tests, without rVV10, r²SCAN made most magnetic metals' net moments too large, a few by over half. A weak moment can be several times too large, and even a large one may not be real.", "r²SCAN puts the magnetic metals Cr, Fe and Co too low in energy beside many of their compounds, so one that has been made can seem unstable, most of all where that element is among its competing phases. In our tests, the formation energies of CoSb, Co₂P, Zr₂Co, HfCo₂, FeGe, FeSi and Cr₃Si lay about 0.1 to 0.2 eV per atom above measured ones, but those of Pt's alloys with Cr or Fe (CrPt₃, FePt, FePt₃ and Fe₃Pt) lay about as far below."]}, "notes": ["r²SCAN puts the magnetic metals Cr, Fe and Co too low in energy beside many of their compounds, so one that has been made can seem unstable, most of all where that element is among its competing phases. In our tests, the formation energies of CoSb, Co₂P, Zr₂Co, HfCo₂, FeGe, FeSi and Cr₃Si lay about 0.1 to 0.2 eV per atom above measured ones, but those of Pt's alloys with Cr or Fe (CrPt₃, FePt, FePt₃ and Fe₃Pt) lay about as far below.", "In our tests, without rVV10, r²SCAN made most magnetic metals' net moments too large, a few by over half. A weak moment can be several times too large, and even a large one may not be real."], "structure": {"cell": {"a": 4.61}, "sites": [["Cr", "4a", 0.1113, 0.1113, 0.1113], ["Si", "4a", 0.4038, 0.4038, 0.4038]], "relaxed_in": "r²SCAN+rVV10", "starting_structure": "a measured one from the Crystallography Open Database", "before_relaxation": {"space_group": "P2_13", "cell": {"a": 4.62}, "sites": [["Cr", "4a", 0.114, 0.114, 0.114], ["Si", "4a", 0.404, 0.404, 0.404]]}}, "values": {"volume_Å3_per_atom": 12.24, "density_g_per_cm3": 5.43, "formation_energy_eV_per_atom": -0.191, "cohesive_energy_eV_per_atom": 4.47, "band_gap_eV": 0.0, "magnetic_order": "ferrimagnetic", "net_spin_moment_μB_per_formula_unit": 0.6, "largest_atomic_spin_moment_μB": 1.98}, "measured": ["Measured at an unlisted temperature: a = 4.620 Å (Arkiv foer Kemi, Mineralogi och Geologi, A 11, 1, 1934; COD 1010034). Cells that old were often given in kX units, and so may be 0.2% too short. The relaxed volume is 0.7% smaller. In the measured cell, the relaxed fractional coordinates put every atom within 0.03 Å of its measured place."], "notes_on_the_results": {"notes": ["Relaxed CrSi: space group P2_13, 8 atoms in the primitive cell, 12.24 Å³ per atom, 5.43 g/cm³", "Neighbours: Cr has 7 Si (1 at 2.34, 3 at 2.43 and 3 at 2.56 Å) and 6 Cr at 2.83 Å. Si has 7 Cr (1 at 2.34, 3 at 2.43 and 3 at 2.56 Å). The shortest Si–Si distance is 2.85 Å.", "Formation energy: −0.191 eV per atom, from antiferromagnetic bcc Cr (space group Im-3m) and Si (space group Fd-3m).", "Cohesive energy: 4.47 eV per atom, from free atoms. The elements' own are Cr 3.75, Si 4.82. The calculated values leave out spin–orbit coupling.", "Magnetism: undecided, since the lowest states are too close to rank with confidence. One has opposed spins and no net moment, and the results here are for another, which is ferrimagnetic, with a net moment of 0.60 μB per formula unit (μ₀M = 0.285 T). Spins are opposed in half of the Cr–Cr pairs at 2.83 Å. The moments within atomic spheres, whose radii are about 0.4 of each atom's shortest bond and so grow with it, are Cr 1.45 and −1.98; Si −0.04 μB.", "This is the lowest state found from 16 collinear starts. On the structure relaxed from parallel spins, rougher runs with fewer k-points give the states these energies in meV per Cr, by the share of Cr–Cr pairs that are opposed: 1/3 at 2.81 Å and 1/3 at 4.58 Å, −2.2; this order (half at 2.81 Å and none at 4.58 Å), −1.7; parallel (1.2 μB on Cr), 0; half at 2.81 Å and all at 4.58 Å, +1.2. With each relaxed and with the full k-points, this state lies 16.9 meV per Cr below parallel spins. The order that is lowest in the list ends 3.1 meV per Cr above this one. The list leaves out further states, from +4.9 up.", "This order strains the crystal by up to 0.7% and shifts atoms by up to 0.05 Å, which is averaged out in the structure above.", "Band gap (r²SCAN+rVV10): none, so it is a metal. The density of states at the Fermi level, averaged over about 0.1 eV, is 0.40 per eV per atom. Its spin polarisation is 7%, in favour of the minority spin."], "on_the_method": {"caveats": ["Its ground state is ferrimagnetic by opposed spins, unequal in size or number, on sites that are all alike in the starting structure."]}}, "run_times": {"this_calculation": ["r²SCAN+rVV10 single point, 7 runs (8 atoms): from 4 s (432 k-points, light settings) to 20 s (1,024 k-points, spin-polarised) on 4 vCPUs (AMD EPYC), summing to 66 s.", "r²SCAN+rVV10 single point, 16 runs (spin-polarised): from 4 s (8 atoms, 432 k-points, light settings) to 49 s (16 atoms, 512 k-points) on 16 vCPUs, summing to 4.6 min.", "r²SCAN+rVV10 relaxation, 8 runs (spin-polarised): from 7 s (8 atoms, 432 k-points, 6 steps) to 62 s (16 atoms, 196 k-points, 8 steps) on 16 vCPUs, summing to 3.1 min.", "r²SCAN+rVV10 single point (16 atoms, 216 k-points, spin-polarised, light settings): 13 s on 16 vCPUs (AMD EPYC).", "r²SCAN+rVV10 single point with band energies (8 atoms, 1,024 k-points, bands at 342 k-points, spin-polarised): 33 s on 16 vCPUs (AMD EPYC).", "Together these used 2.3 vCPU-hours."]}}